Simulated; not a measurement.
{"formula": "Ti6InGa2", "space_group": "P4_2/mnm", "property": "orbital make-up of the electronic states", "method": {"name": "r²SCAN, with Löwdin's projections of the states", "program": "our DFT code", "known_error": "In our tests on 61 crystals, our DFT code and VASP agreed within 0.05 eV on a centre and 1 point on a share nine times in ten, but another choice of orbitals often changes a share by 10 to 60% of itself, and typically moves a centre by 0.1 eV, or by 0.3 for an early metal's d and 0.7 for a metal's p."}, "notes": ["Our DFT code projects the states on free atoms' orbitals, made orthogonal by Löwdin's method, and our own script averages over energy, so counts and shares are approximate.", "A shell's centre is the mean energy of the middle 80% of its filled states, over all its element's atoms, and its marks are the means around their 10% and 90% points. Its count includes its share of the bonds, so a formally empty shell has one too.", "Energies are from the Fermi level, and states are counted down to −17 eV. A shell may have gaps between its marks, so its centre is a mean and needn't be a level. Weight in a distant band can pull a mark far out, and the centre too.", "Densities of states are of both spins, and are converged to about 5%, except beside narrow peaks and in dips. Those at the Fermi level are averaged over about 0.1 eV, so beside a steep edge they take in its tail.", "The rest of the states lies in shells that aren't named, such as most elements' outer s, or in no orbital, as between the atoms. Most metals' empty p shells aren't projected on, so their neighbours' counts and shares take in part of that weight.", "These states are calculated without spin–orbit coupling, which would split In 5p.", "The remaining notes are on the crystal's structure and ground state.", "r²SCAN can give a metal moments that are too large, or that the real one lacks, and can choose the wrong order."], "caution": "The crystal's structure or ground state is in some doubt; see the notes after the results.", "structure": {"cell": {"a": 8.84, "c": 3.936}, "sites": [["Ti", "4f", 0.3314, 0.3314, 0], ["Ti", "8i", 0.0138, 0.6643, 0], ["In", "2a", 0, 0, 0], ["Ga", "4g", 0.3274, 0.6726, 0]], "relaxed_in": "r²SCAN", "starting_structure": "a calculated one from the Alexandria database"}, "values": {"filled_shells": {"Ti 3d": {"electrons_per_atom": 2.9, "centre_eV": -1.39, "lower_mark_eV": -3.4, "upper_mark_eV": -0.4}, "In 5s": {"electrons_per_atom": 1.1, "centre_eV": -6.3, "lower_mark_eV": -9.1, "upper_mark_eV": -2.3}, "In 5p": {"electrons_per_atom": 2.4, "centre_eV": -3.41, "lower_mark_eV": -7.6, "upper_mark_eV": -1.0}, "Ga 4s": {"electrons_per_atom": 1.2, "centre_eV": -6.78, "lower_mark_eV": -8.7, "upper_mark_eV": -3.5}, "Ga 4p": {"electrons_per_atom": 2.6, "centre_eV": -2.69, "lower_mark_eV": -5.6, "upper_mark_eV": -0.8}}, "states_at_the_fermi_level_per_eV_per_atom": 0.39, "mean_states_per_eV_per_atom_in_ranges_from_the_fermi_level": {"−1.5 to 0 eV": 0.95, "−0.3 to 0 eV": 0.57, "0 to 0.3 eV": 0.63, "0 to 1.5 eV": 0.96}, "shares_at_the_fermi_level_percent": {"Ti 3d": 81, "Ga 4p": 10, "In 5p": 3, "Ga 4s": 1, "the rest": 5}, "states_at_the_fermi_level_per_eV_per_atom_of_its_element": {"Ti 3d": 0.48, "In 5s": 0.016, "In 5p": 0.11, "Ga 4s": 0.009, "Ga 4p": 0.17}}, "ground_state": {"method": "r²SCAN", "program": "our DFT code", "energy_above_hull_meV_per_atom": 75, "magnetic_order": "antiferromagnetic"}, "notes_on_the_results": {"notes": ["Within 1.5 eV of the Fermi level the density of states, per eV and atom and averaged over about 0.1 eV, is highest (1.25) at the upper end of that range. Within 1.5 eV of the Fermi level it is lowest (0.39) at the Fermi level.", "The remaining notes are on the crystal's structure and ground state.", "In its magnetic order, a distortion shifts atoms by up to 0.02 Å, which is averaged out in the structure that is given."]}, "run_times": {"this_property": ["Our DFT code, r²SCAN single point with density of states (18 atoms, 144 k-points, 1,088-point k-mesh for the density of states, spin-polarised): 7.1 min on 16 vCPUs (Intel Xeon)."]}}